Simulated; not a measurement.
{"formula": "KCu2ICl2", "space_group": "P2_1/m", "property": "band gap", "method": {"name": "HSE06, without phonons or spin–orbit coupling, but for the values that name the coupling", "program": "dft", "known_error": "In our tests on 80 compounds of Cu or Ag, HSE06 missed the measured gap by 0.35 eV on average, and was usually too narrow."}, "notes": ["The change that spin–orbit coupling makes to the gap is from HSE06 made self-consistent with it.", "The remaining notes are on the crystal's structure and ground state.", "r²SCAN binds monovalent Cu in halides too weakly against divalent Cu and the metal, by 0.3 to 0.5 eV for each Cu atom in our tests against measurement. So it makes the real CuCl, CuBr and CuI unstable, and halides with less Cu too stable."], "values": {"band_gap_eV": 3.53, "gap_type": "direct", "valence_top_at": "Γ", "conduction_bottom_at": "Γ", "least_direct_gap_eV": 3.53, "band_gap_with_spin_orbit_eV": 3.44, "least_direct_gap_with_spin_orbit_eV": 3.44}, "structure": {"cell": {"a": 7.237, "b": 5.15, "c": 8.441, "beta": 111.22}, "sites": [["K", "2e", 0.1745, 0.25, 0.3723], ["Cu", "4f", 0.3899, 0.5008, 0.8448], ["I", "2e", 0.7325, 0.25, 0.9323], ["Cl", "2e", 0.1018, 0.25, 0.7094], ["Cl", "2e", 0.61, 0.25, 0.3898]], "relaxed_in": "r²SCAN+rVV10", "starting_structure": "a calculated one, made by putting other elements into a structure from the Materials Project or the Crystallography Open Database and relaxing it with the learned potential PET-OMat"}, "ground_state": {"method": "r²SCAN+rVV10", "program": "dft", "energy_above_hull_meV_per_atom": 4, "band_gap_eV": 2.47, "band_gap_with_spin_orbit_eV": 2.41, "magnetic_order": "none"}, "run_times": {"this_property": ["HSE06 single point with band energies (12 atoms, 36 k-points, bands at 5 k-points): 37 s on 16 vCPUs (Intel Xeon).", "HSE06 single point (12 atoms, 18 k-points): 26 s on 16 vCPUs (Intel Xeon).", "HSE06+SOC single point (12 atoms, 18 k-points): 44 s on 16 vCPUs (AMD EPYC).", "Together these used 29 vCPU-minutes."]}}